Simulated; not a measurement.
{"material": "amorphous Si₄₀As₂₀Se₄₀", "family": "selector and phase-change alloys", "design": {"base": "As", "second": "Se", "second_percent": 40, "third": "Si", "third_percent": 40, "fourth": null, "fourth_percent": 0}, "nominal_atomic_percent": {"As": 20.0, "Se": 40.0, "Si": 40.0}, "method": "One cell of this glass, which learned potentials quenched from the melt and DFT then relaxed. One cell's values scatter about the glass's. The melts were cooled under a load, which was chosen to bring six trial glasses near their measured densities. So fast a quench leaves more disorder than a real glass has, and the composition may really crystallise or unmix. VASP then calculated the cells in r²SCAN+rVV10 at one k-point, without spin. A cell counts as relaxed if no force is over 0.15 eV/Å. A learned potential proposes how the ions follow a strain or a field, and directions in which it slides are pinned. That can leave one cell's modulus a fifth too high. The moduli are Voigt's averages, an upper bound. Neighbours are counted within 0.4 Å of the sum of their covalent radii but not across four-membered rings, and their means are over the atoms. The mean bond length averages each kind of bond's median. The formation energy is from the elements' crystals and molecules, whose runs had their own cutoff and k-meshes, with no correction. The electrons' responses are plain r²SCAN's. The spectrum is of independent electrons on a finer mesh, with the empty bands raised by HSE06's shift. Tauc's line is fitted where α is 100,000 to 400,000 per cm. The index is at 1550 nm, from that spectrum alone. The index leaves out the defects' absorption, below the Tauc gap or under 0.25 eV in r²SCAN. A nearly gapless cell's index can be a fifth from the others'.", "check_against_measurements": {"summary": "Against measurements on chalcogenide films and glasses, this method's mean error, and its root-mean-square error in a change, were: density 3% low and 4% (32 cases, and 1 with no value); Young's modulus 14% low and 20% (32 cases); index 7% high and 11% (18 cases); dielectric constant κ 4% high and 24% (8 cases, and 2 with no value); Tauc gap 22% low and 29% (27 cases). Over amorphous materials of all sorts, they were 1% high and 2% for 50 bond lengths, and 1% high and 13% for 53 coordination numbers. Between like materials the Tauc gap did no better than predicting no change. There were too few cases to judge dielectric constant κ. No formation energy or thermal conductivity was compared.", "properties": {"density": {"bar": "met", "least_change_taken_as_resolved": "10%"}, "Young's modulus": {"bar": "missed, with an error in a change of 20%, against a bar of 13% and 44% for predicting no change", "least_change_taken_as_resolved": "22%"}, "refractive index": {"bar": "missed, with an error in a change of 11%, against a bar of 3.5% and 22% for predicting no change", "least_change_taken_as_resolved": "13%"}, "mean bond length": {"bar": "missed, with an error in a change of 2.7% among films, against a bar of 2% and 22% for predicting no change", "least_change_taken_as_resolved": "4%"}, "mean coordination number": {"bar": "missed, with an error in a change of 13% (15% among films), against a bar of 10% and 69% for predicting no change", "least_change_taken_as_resolved": "17%"}}, "failed": {"Tauc gap, between like materials": "an error in a change of 29%, against a bar of 9% and 24% for predicting no change"}}, "atoms_in_the_cell": {"As": 20, "Se": 40, "Si": 40}, "density_g_per_cm3": 3.601, "youngs_modulus_gpa": 32.304, "mean_coordination": 3.0, "mean_bond_length_angstrom": 2.353, "formation_energy_ev_per_atom": -0.177, "bulk_modulus_gpa": 22.761, "shear_modulus_gpa": 12.784, "failures": [], "structure_from_the_learned_potential": {"cubic_cell_side_angstrom": 13.912, "positions_angstrom": {"As": [[11.549, 9.961, 6.778], [4.735, 3.706, 7.725], [9.557, 9.291, 9.887], [12.101, 0.369, 3.772], [11.376, 7.657, 9.312], [12.987, 9.436, 8.735], [6.964, 1.683, 2.256], [0.869, 11.721, 4.784], [4.952, 12.251, 0.925], [10.786, 7.584, 6.895], [9.893, 13.317, 3.743], [5.592, 2.869, 3.998], [11.59, 5.585, 13.541], [12.856, 5.306, 11.393], [3.92, 3.411, 10.049], [8.452, 4.695, 1.747], [1.293, 13.055, 1.153], [13.812, 5.4, 2.737], [8.808, 0.195, 7.319], [10.833, 9.871, 11.918]], "Se": [[10.786, 7.934, 2.95], [7.893, 1.862, 8.867], [9.218, 5.374, 9.819], [2.72, 6.013, 12.092], [4.298, 7.88, 5.517], [0.169, 11.83, 11.32], [11.02, 2.123, 9.824], [0.627, 5.332, 8.899], [8.034, 11.995, 8.075], [2.311, 10.425, 3.355], [8.838, 10.355, 1.279], [7.124, 10.672, 11.912], [13.121, 2.626, 6.709], [2.851, 13.803, 11.736], [12.386, 11.007, 1.613], [8.739, 7.43, 13.206], [2.052, 4.825, 5.646], [4.671, 0.007, 8.48], [3.852, 2.122, 0.602], [6.418, 7.034, 8.428], [9.81, 3.876, 12.9], [2.787, 7.991, 8.89], [4.86, 10.607, 7.92], [12.425, 0.887, 13.305], [1.515, 2.351, 3.357], [3.229, 9.454, 12.387], [4.842, 4.793, 2.804], [13.72, 7.942, 13.522], [6.358, 7.981, 2.534], [11.438, 12.78, 9.133], [7.858, 9.529, 5.681], [2.588, 7.553, 1.711], [0.625, 7.889, 5.611], [1.113, 13.629, 8.217], [6.162, 0.858, 11.951], [7.547, 6.019, 5.229], [9.534, 3.108, 5.151], [9.2, 13.394, 13.535], [11.317, 2.707, 2.1], [6.216, 5.185, 11.848]], "Si": [[10.886, 4.139, 10.78], [13.51, 12.599, 2.85], [0.28, 3.295, 11.609], [6.905, 5.789, 3.036], [2.1, 7.762, 13.424], [3.121, 12.459, 2.524], [0.274, 7.578, 1.863], [0.07, 4.731, 6.759], [1.758, 1.461, 1.284], [7.847, 8.558, 11.4], [1.57, 3.356, 9.653], [12.822, 1.5, 11.122], [6.461, 7.972, 4.799], [8.433, 5.54, 11.988], [3.593, 13.366, 4.638], [7.028, 0.693, 5.794], [11.765, 6.009, 3.777], [8.463, 1.372, 4.095], [5.985, 1.703, 7.641], [6.533, 13.199, 2.495], [3.485, 1.75, 4.426], [2.916, 2.834, 6.451], [9.076, 11.16, 13.042], [13.302, 9.777, 5.125], [6.036, 7.202, 10.682], [1.133, 1.966, 7.789], [12.796, 4.108, 1.037], [10.132, 4.329, 3.287], [3.734, 7.737, 10.944], [12.68, 6.513, 5.903], [0.143, 2.477, 13.812], [4.692, 8.355, 7.697], [6.557, 11.226, 6.485], [5.88, 12.822, 4.811], [13.474, 13.508, 9.912], [4.382, 1.062, 10.48], [12.736, 9.178, 2.931], [4.461, 0.239, 13.377], [12.188, 11.001, 10.336], [8.715, 12.602, 1.754]]}}, "structure_relaxed_by_dft": {"cubic_cell_side_angstrom": 13.865, "positions_angstrom": {"As": [[11.372, 9.896, 6.752], [4.742, 3.756, 7.735], [9.465, 9.239, 9.791], [11.988, 0.59, 3.708], [11.296, 7.57, 9.321], [12.907, 9.337, 8.646], [6.92, 1.68, 2.246], [0.61, 11.769, 4.85], [4.894, 12.142, 1.026], [10.668, 7.482, 6.902], [9.848, 13.307, 3.779], [5.586, 2.903, 3.986], [11.405, 5.367, 13.687], [12.739, 5.26, 11.516], [3.885, 3.454, 10.042], [8.459, 4.566, 1.756], [1.331, 13.027, 1.208], [13.807, 5.414, 2.674], [8.84, 0.252, 7.336], [10.764, 9.903, 11.8]], "Se": [[10.693, 7.814, 2.778], [7.898, 1.923, 8.869], [9.216, 5.233, 9.752], [2.702, 6.026, 12.085], [4.385, 7.903, 5.416], [0.194, 11.738, 11.219], [11.029, 2.015, 9.796], [0.47, 5.327, 8.923], [8.055, 11.988, 8.062], [2.141, 10.467, 3.495], [8.833, 10.315, 1.249], [7.045, 10.618, 11.916], [13.1, 2.629, 6.643], [2.818, 13.762, 11.764], [12.242, 11.037, 1.579], [8.789, 7.369, 13.127], [2.061, 4.903, 5.659], [4.687, 0.031, 8.52], [3.899, 2.105, 0.66], [6.553, 7.009, 8.368], [9.706, 3.732, 12.836], [2.877, 7.659, 8.715], [4.929, 10.503, 7.993], [12.49, 0.752, 13.244], [1.554, 2.439, 3.364], [3.227, 9.469, 12.143], [4.825, 4.831, 2.798], [13.663, 8.081, 13.383], [6.474, 7.961, 2.433], [11.517, 12.717, 8.897], [7.897, 9.584, 5.586], [2.548, 7.714, 1.643], [0.554, 7.928, 5.565], [1.229, 13.63, 8.173], [6.132, 0.841, 11.972], [7.583, 6.003, 5.169], [9.554, 3.072, 5.202], [9.135, 13.382, 13.545], [11.241, 2.483, 2.065], [6.196, 5.142, 11.766]], "Si": [[10.865, 4.022, 10.775], [13.409, 12.642, 2.774], [0.26, 3.274, 11.584], [6.919, 5.751, 2.983], [2.076, 7.863, 13.296], [3.111, 12.477, 2.691], [0.229, 7.635, 1.755], [0.055, 4.753, 6.728], [1.807, 1.463, 1.332], [7.825, 8.528, 11.362], [1.541, 3.384, 9.632], [12.839, 1.429, 11.069], [6.55, 7.984, 4.702], [8.415, 5.484, 11.907], [3.494, 13.322, 4.856], [6.996, 0.689, 5.84], [11.734, 5.959, 3.717], [8.388, 1.379, 4.118], [5.975, 1.737, 7.665], [6.475, 13.139, 2.552], [3.516, 1.744, 4.44], [2.94, 2.892, 6.434], [9.029, 11.157, 12.976], [13.094, 9.762, 5.058], [6.048, 7.162, 10.604], [1.159, 2.007, 7.755], [12.809, 3.942, 1.094], [10.116, 4.236, 3.322], [3.734, 7.654, 10.825], [12.595, 6.509, 5.862], [0.209, 2.391, 13.753], [4.782, 8.281, 7.618], [6.551, 11.221, 6.483], [5.806, 12.819, 4.847], [13.507, 13.441, 9.811], [4.342, 1.083, 10.508], [12.586, 9.161, 2.864], [4.446, 0.189, 13.415], [12.157, 10.963, 10.209], [8.642, 12.537, 1.793]]}}, "run_times": ["melt and quench on a learned NEP in LAMMPS, and an anneal on PET-MAD-S 1.6, 6 runs (100 atoms): 1,420 to 1,557 s each on 4 vCPUs (AMD EPYC).", "r²SCAN+rVV10 relaxation in VASP, 6 runs (100 atoms): 250 to 1,049 s each on 16 vCPUs (AMD EPYC, Intel Xeon).", "r²SCAN response to a field in VASP, 4 runs (100 atoms): 1,556 to 4,089 s each on 16 vCPUs (AMD EPYC, Intel Xeon).", "r²SCAN+rVV10 force constants in VASP, 4 runs (100 atoms): 486 to 772 s each on 16 vCPUs (AMD EPYC).", "r²SCAN+rVV10 elastic constants in VASP, 6 runs (100 atoms): 947 to 1,293 s each on 16 vCPUs (AMD EPYC).", "HSE06 levels in VASP, 4 runs (100 atoms): 107 to 353 s each on 16 vCPUs (AMD EPYC, Intel Xeon).", "r²SCAN optical spectrum in VASP, 4 runs (100 atoms): 385 to 647 s each on 16 vCPUs (AMD EPYC)."]}